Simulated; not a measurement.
{"formula": "RhAs", "space_group": "Pnma", "property": "Raman spectrum", "method": {"name": "harmonic modes at Γ, from force constants by perturbation theory in r²SCAN", "program": "The DFT code, with our own scripts for the modes and their symmetries", "known_error": "In our tests on 8 metals, half of 23 measured Raman lines were met within 2.1%, but three were 13 to 15% off."}, "notes": ["Only a few kinds of bond are examined in naming a mode's motion, so it may also stretch others.", "The lines' areas aren't calculated.", "The k-points can move a metal's low modes far: in our tests a denser mesh raised one by half in one metal, and made a large imaginary one real in another."], "caution": "Some of these results are doubtful; see the notes after them.", "structure": {"cell": {"a": 5.674, "b": 3.614, "c": 6.091}, "sites": [["Rh", "4c", -0.0009, 0.25, 0.1953], ["As", "4c", 0.1968, 0.25, 0.5861]], "relaxed_in": "r²SCAN", "starting_structure": "a measured one from the Crystallography Open Database"}, "values": {"lines_allowed_by_symmetry": 12, "strongest_line_cm-1": null, "strongest_line_percent_of_area": null, "strongest_line_efficiency_1e-9_per_cm_per_sr": null, "total_efficiency_1e-9_per_cm_per_sr": null, "lines": [{"frequency_cm-1": 96, "symmetry": "B1g", "kinetic_energy_and_motion": "Rh 68%, As 32%"}, {"frequency_cm-1": 97, "symmetry": "Ag", "kinetic_energy_and_motion": "Rh 94%"}, {"frequency_cm-1": 103, "symmetry": "B3g", "kinetic_energy_and_motion": "Rh 83%, As 17%"}, {"frequency_cm-1": 153, "symmetry": "Ag", "kinetic_energy_and_motion": "Rh 54%, As 46%"}, {"frequency_cm-1": 167, "symmetry": "Ag", "kinetic_energy_and_motion": "As 77%, Rh 23%"}, {"frequency_cm-1": 177, "symmetry": "B2g", "kinetic_energy_and_motion": "Rh 98%"}, {"frequency_cm-1": 183, "symmetry": "B2g", "kinetic_energy_and_motion": "As 58%, Rh 42%"}, {"frequency_cm-1": 192, "symmetry": "B1g", "kinetic_energy_and_motion": "As 68%, Rh 32%; stretches Rh–As"}, {"frequency_cm-1": 196, "symmetry": "B3g", "kinetic_energy_and_motion": "As 83%, Rh 17%"}, {"frequency_cm-1": 206, "symmetry": "B2g", "kinetic_energy_and_motion": "As 57%, Rh 43%; stretches Rh–As"}, {"frequency_cm-1": 229, "symmetry": "Ag", "kinetic_energy_and_motion": "As 71%, Rh 29%; stretches Rh–As"}, {"frequency_cm-1": 265, "symmetry": "B2g", "kinetic_energy_and_motion": "As 84%, Rh 16%; stretches Rh–As"}], "optical_modes_by_where_symmetry_allows_them": {"Raman": "4Ag + 2B1g + 4B2g + 2B3g", "infrared": "3B1u + B2u + 3B3u", "neither Raman nor infrared": "2Au"}}, "ground_state": {"method": "r²SCAN", "program": "dft", "energy_above_hull_meV_per_atom": 23, "magnetic_order": "none"}, "notes_on_the_results": {"notes": ["In r²SCAN the crystal has no gap, so any laser would be in resonance.", "A separate calculation of its harmonic spectrum, by frozen waves, found no imaginary mode at its own wavevectors."]}, "run_times": {"this_property": ["r²SCAN DFPT Γ-point phonons with their ground state (8 atoms, 672 k-points): 11 min on 16 vCPUs (AMD EPYC)."]}}